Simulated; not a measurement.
{"formula": "NaSb", "space_group": "P2_1/c", "property": "spin–orbit splittings at the band edges", "method": {"name": "r²SCAN with spin–orbit coupling", "program": "our DFT code", "known_error": "In our tests on 11 semiconductors with no atom heavier than tellurium, r²SCAN's split-off energies were typically 5% under the measured ones (in Carrier and Wei, arXiv:cond-mat/0403409), while its gaps are usually too narrow, and its spin splittings have had only one test against measurement (Sakano et al., arXiv:1205.3005)."}, "notes": ["The bands, and so the gap, were made self-consistent with spin–orbit coupling, with no atom moved.", "The crystal has an inversion, which with time reversal keeps every level twofold, so no band's spins are split.", "Coordinates of k are in the reciprocal axes of the conventional cell.", "The remaining notes are on the crystal's structure and ground state.", "Without spin–orbit coupling, a narrow gap in r²SCAN+rVV10 of a compound of Sb, Te, Hg or Tl can be too wide as well as too narrow."], "caution": "The crystal's structure or ground state is in some doubt; see the notes after the results.", "values": {"r²SCAN_gap_without_the_coupling_eV": 0.71, "r²SCAN_gap_with_the_coupling_eV": 0.7, "valence_top_at": "near k = (0.5, 0.38, 0)", "conduction_bottom_at": "near k = (0.27, 0, −0.04)", "valence_spin_splitting_meV": 0, "valence_spin_splitting_coefficient_α_eV_Å": 0, "conduction_spin_splitting_meV": 0, "conduction_spin_splitting_coefficient_α_eV_Å": 0}, "measured": ["Measured: band gap 0.82 eV.", "Measured: band gap 0.8 eV (monoclinic, approximate)."], "structure": {"cell": {"a": 6.731, "b": 6.299, "c": 12.37, "beta": 117.12}, "sites": [["Na", "4e", 0.23, 0.0999, 0.3263], ["Na", "4e", 0.233, 0.6625, 0.5404], ["Sb", "4e", 0.2911, 0.1617, 0.6036], ["Sb", "4e", 0.3049, 0.598, 0.2966]], "relaxed_in": "r²SCAN+rVV10", "starting_structure": "a measured one from the Crystallography Open Database"}, "ground_state": {"method": "r²SCAN+rVV10", "program": "our DFT code", "energy_above_hull_meV_per_atom": 0, "magnetic_order": "none"}, "notes_on_the_results": {"notes": ["Without the coupling, neither edge is a threefold level that lies clear of the other bands, so no split-off energy is given.", "The remaining notes are on the crystal's structure and ground state.", "Only estimates put some other structures of this formula higher, so one may still be lower. They rest partly on a stored DFT result in ABINIT's r²SCAN, shifted by a fit to the scale of our DFT code's r²SCAN+rVV10, and partly on a structure that a learned potential relaxed, and DFT didn't."]}, "run_times": {"this_property": ["Our DFT code, r²SCAN single point, 2 runs (16 atoms): 22 s (24 k-points) and 28 s (90 k-points) on 4 vCPUs.", "Our DFT code, r²SCAN single point with band energies, 4 runs (16 atoms, 48 k-points): from 12 s (bands at 10 k-points) to 1.9 min (bands at 65 k-points) on 4 vCPUs, summing to 4.3 min.", "Our DFT code, r²SCAN+SOC single point with band energies (16 atoms, 36 k-points, with a search for the band edges over many further k-points): 32 s on 16 vCPUs (AMD EPYC).", "Together these used 29 vCPU-minutes."]}}